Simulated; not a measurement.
{"formula": "Ca3Pd2Ag4", "space_group": "C2/m", "property": "optical response and colour of a metal", "method": {"name": "r²SCAN", "program": "dft", "known_error": "In our tests on 21 metals, its reflectance near 633 nm missed the measured one by 4 percentage points in the median, but by 19 to 28 in copper, TiN and AuAl₂, and in an earlier test by 38 in VN."}, "notes": ["The spectrum is that of independent particles, without local fields or spin–orbit coupling. The free electrons' damping isn't calculated, but taken as 0.1 eV. The transitions between bands are smeared by 0.1 eV, and their lifetimes, which would smooth peaks and dips, are left out.", "A reflectance is a flat surface's at normal incidence, and the colour is that of its mirror reflection in daylight. They and ε are means over polarisations. The film is free-standing and has that mean ε, and the sunlight is AM1.5G. The sphere is far smaller than the wavelength, and a value for a range is a mean over photon energy.", "r²SCAN puts the filled d bands of Ag too high, so any transitions from them begin too low, in a true metal by some tenths of an eV.", "The lowest plasmon is taken as the first energy at which ε₁ rises through zero with an ε₂ under 2, or under 5 if that zero is sharp. The strongest peak of energy loss can lie far higher. Over 8 eV ε₁ often grazes zero, so the plasmon can be many eV wide, and another zero could have counted. Its energy hasn't been tested against measurement."], "values": {"unscreened_plasma_energy_of_free_electrons_eV": 4.47, "least_unscreened_plasma_energy_over_polarisations_eV": 4.1, "polarisation_of_plasmon_and_onset": "in the direction in which the crystal conducts best", "lowest_plasmon_eV": 8.31, "interband_onset_eV": null, "reflectance_percent": {"450 nm": 45, "550 nm": 55, "633 nm": 66, "650 nm": 68}, "permittivity_at_633_nm": {"ε1": -7.9, "ε2": 7.6}, "interband_ε2": {"0.5 eV": 84, "0.75 eV": 48, "1 eV": 31, "1.25 eV": 19, "1.5 eV": 12, "2 eV": 7.2, "3 eV": 6.6, "5 eV": 3.7}, "plasmonic_quality_−ε1/ε2_at_633_nm": 1.0, "colour_CIELAB": {"L*": 80, "a*": 5, "b*": 11, "C*": 12}, "sunlight_absorbed_by_an_opaque_piece_percent": 34, "daylight_through_a_10_nm_film_percent": 48, "width_of_hyperbolic_range_eV": 0.0, "absorption_of_a_small_sphere_in_water_um2_per_um3": {"400 to 700 nm": 34, "700 to 1350 nm": 5.1}, "mean_interband_ε2_from_800_to_2500_nm": 35}, "structure": {"cell": {"a": 10.224, "b": 4.74, "c": 8.601, "beta": 107.35}, "sites": [["Ca", "2a", 0, 0, 0], ["Ca", "4i", 0.3922, 0, 0.6281], ["Pd", "4i", 0.2673, 0, 0.2522], ["Ag", "4i", 0.0993, 0, 0.6417], ["Ag", "4i", 0.2974, 0, 0.9423]], "relaxed_in": "r²SCAN", "starting_structure": "a calculated one from the Alexandria database"}, "ground_state": {"method": "r²SCAN", "program": "dft", "energy_above_hull_meV_per_atom": 79, "magnetic_order": "none"}, "notes_on_the_results": {"notes": ["The free electrons' plasma energy is 4.47 eV (4.9 along b, 4.3 at 53° from a and 4.1 at 36° from c). The plasmon is given for light polarised in the direction in which the crystal conducts best. With the transitions between bands, the lowest plasmon lies at 8.31 eV, where that polarisation's ε₁ rises through zero and ε₂, with the free electrons' part, is 1.5.", "For light polarised in the direction in which the crystal conducts best, the ε₂ of the transitions between bands is already over 1 at 0.3 eV, the lowest energy that is looked at, so no onset is given. A clear window, in which it stays under 1 just above the plasmon, is looked for only where the plasmon lies under 5 eV.", "At 633 nm, by axis, ε is −9.5 + 5.5i along b, −9.3 + 8.4i at 8° from c and −4.8 + 9.1i nearly perpendicular to the bc plane. Depending on the polarisation, the reflectance runs from 55 to 75%, a contrast of 20 points.", "The absorption of a small sphere of it in water has no strong, clear peak between 0.5 and 5 eV, but rises to 84 μm² per μm³ by 5 eV. The sphere's plasmon needs ε₁ near −3.5 and a small ε₂.", "From 4.38 eV to 6.47 eV, ε₁ is negative for one polarisation and positive for another. But to count as hyperbolic it has to be larger in size than ε₂ in both, and no such range is 0.05 eV wide. Within that stretch it comes nearest at 5.04 eV, where ε is −0.88 + 3.8i at 43° from c and 0.63 + 3.9i at 26° from a."]}, "run_times": {"this_property": ["r²SCAN single point with independent-particle optics (9 atoms, 324 k-points, 155 bands, k·p interpolation between the k-points): 3.6 min on 4 vCPUs (Intel Xeon)."]}}